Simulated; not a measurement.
{"material": "amorphous Hf₇₄Zr₂₁Ti₅ oxide", "family": "amorphous high-κ oxides", "design": {"base": "Hf", "second": "Zr", "second_percent": 21, "third": "Ti", "third_percent": 5, "fourth": null, "fourth_percent": 0, "nitrogen": 0}, "nominal_atomic_percent": {"Hf": 24.67, "O": 66.67, "Ti": 1.67, "Zr": 7.0}, "method": "One cell of this glass, which learned potentials quenched from the melt and DFT then relaxed. One cell's values scatter about the glass's. Springs kept the hot anions from pairing. So fast a quench leaves more disorder than a real glass has, and the composition may really crystallise or unmix. VASP then calculated the cells in r²SCAN+rVV10 at one k-point, without spin. A cell counts as relaxed if no force is over 0.15 eV/Å. A learned potential proposes how the ions follow a strain or a field, and directions in which it slides are pinned. That can leave one cell's modulus a fifth too high. The moduli are Voigt's averages, an upper bound. Neighbours are counted within 1.32 times the cation's usual distance to its three nearest anions, and their means are over the cations. The mean bond length averages each kind of bond's median. The formation energy is from the elements' crystals and molecules, whose runs had their own cutoff and k-meshes, with no correction. The electrons' responses are plain r²SCAN's. The spectrum is of independent electrons on a finer mesh, with the empty bands raised by HSE06's shift. Tauc's line is fitted where α is 30,000 to 200,000 per cm, and no gap is given where it ends well below the cells' lowest transitions. The index is at 633 nm, from ε∞ in a finite field, with that spectrum's dispersion.", "check_against_measurements": {"summary": "Against measurements on dense films and bulk glasses of oxides and oxynitrides, this method's mean error, and its root-mean-square error in a change, were: density 1% low and 5% (45 cases); Young's modulus 18% low and 21% (29 cases); index 1% high and 3% (34 cases); dielectric constant κ 3% low and 37% (76 cases); Tauc gap 13% low and 23% (31 cases, and 1 with no value). Over amorphous materials of all sorts, they were 1% high and 2% for 50 bond lengths, and 1% high and 13% for 53 coordination numbers. No formation energy or thermal conductivity was compared.", "properties": {"density": {"bar": "met", "least_change_taken_as_resolved": "12%"}, "Young's modulus": {"bar": "missed, with an error in a change of 21% (23% among films), against a bar of 11% and 64% for predicting no change", "least_change_taken_as_resolved": "26%"}, "refractive index": {"bar": "missed, with an error in a change of 4.1% among films, against a bar of 3.5% and 19% for predicting no change", "least_change_taken_as_resolved": "7%"}, "dielectric constant κ": {"bar": "missed, with an error in a change of 37% (45% among films), against a bar of 15% and 90% for predicting no change", "least_change_taken_as_resolved": "57%"}, "Tauc gap": {"bar": "missed, with an error in a change of 23%, against a bar of 9% and 39% for predicting no change", "least_change_taken_as_resolved": "26%"}, "mean bond length": {"bar": "missed, with an error in a change of 2.7% among films, against a bar of 2% and 22% for predicting no change", "least_change_taken_as_resolved": "4%"}, "mean coordination number": {"bar": "missed, with an error in a change of 13% (15% among films), against a bar of 10% and 69% for predicting no change", "least_change_taken_as_resolved": "17%"}}}, "atoms_in_the_cell": {"Hf": 25, "O": 68, "Ti": 2, "Zr": 7}, "density_g_per_cm3": 8.203, "youngs_modulus_gpa": 136.498, "mean_coordination": 6.294, "mean_bond_length_angstrom": 2.092, "formation_energy_ev_per_atom": -3.706, "static_dielectric_constant": 18.752, "refractive_index": 2.11, "tauc_gap_ev": 4.736, "bulk_modulus_gpa": 127.007, "shear_modulus_gpa": 51.669, "electronic_dielectric_constant": 4.317, "hse06_gap_between_levels_at_gamma_ev": 4.896, "failures": [], "structure_from_the_learned_potential": {"cubic_cell_side_angstrom": 10.849, "positions_angstrom": {"Hf": [[5.624, 3.547, 7.387], [7.26, 6.183, 2.921], [4.716, 8.938, 0.165], [3.633, 6.503, 2.684], [4.584, 0.357, 6.841], [1.504, 0.738, 4.287], [8.688, 2.739, 6.201], [1.508, 10.142, 1.14], [2.325, 4.572, 8.596], [0.921, 1.301, 7.403], [5.227, 7.327, 8.072], [5.817, 2.781, 4.143], [7.445, 9.838, 6.329], [4.313, 9.96, 3.832], [10.613, 2.0, 0.246], [10.137, 5.065, 9.589], [9.347, 9.248, 1.567], [2.903, 3.161, 1.67], [7.931, 3.501, 1.544], [8.947, 0.746, 3.718], [6.097, 0.67, 1.638], [1.099, 6.912, 0.761], [10.787, 3.803, 3.04], [7.972, 6.971, 10.617], [3.25, 1.518, 9.919]], "O": [[9.282, 4.716, 6.097], [4.805, 1.72, 8.566], [0.507, 10.705, 8.854], [9.354, 3.517, 10.519], [9.972, 6.449, 0.215], [7.356, 2.007, 2.977], [0.462, 10.762, 5.869], [10.049, 2.13, 7.446], [6.041, 5.564, 7.408], [6.99, 8.001, 7.245], [8.179, 7.621, 1.779], [10.445, 10.717, 0.477], [8.468, 5.955, 8.934], [5.954, 7.348, 10.209], [2.861, 0.271, 8.052], [3.94, 3.377, 3.663], [6.507, 4.287, 2.886], [10.763, 0.005, 3.142], [1.678, 5.781, 2.295], [5.148, 0.957, 3.414], [6.989, 2.092, 0.436], [1.3, 5.676, 9.988], [5.647, 9.964, 5.407], [5.053, 2.037, 5.958], [6.841, 3.825, 5.644], [9.19, 9.678, 7.588], [4.159, 8.005, 6.617], [5.919, 10.627, 10.578], [3.963, 5.88, 9.054], [0.348, 8.508, 1.91], [7.395, 2.513, 7.783], [1.15, 8.624, 10.365], [9.726, 7.075, 6.837], [1.693, 1.365, 0.583], [1.996, 5.724, 6.706], [3.34, 3.618, 10.274], [7.538, 6.737, 4.757], [0.811, 3.596, 1.13], [3.268, 8.208, 3.841], [3.123, 10.326, 10.698], [8.768, 8.906, 10.451], [1.631, 2.523, 8.936], [3.609, 3.885, 7.079], [2.559, 10.621, 2.799], [6.406, 10.769, 7.785], [8.914, 9.542, 4.832], [0.271, 4.662, 7.899], [4.077, 4.845, 1.464], [4.098, 8.733, 9.061], [0.73, 4.624, 4.751], [3.169, 10.777, 5.309], [5.538, 6.969, 2.475], [3.16, 7.734, 1.002], [7.97, 10.544, 2.199], [7.913, 0.961, 5.483], [5.184, 9.672, 1.992], [1.656, 2.553, 3.288], [7.136, 5.283, 0.629], [9.114, 4.845, 2.625], [9.623, 2.212, 1.94], [1.842, 2.171, 5.85], [9.869, 2.458, 4.444], [8.803, 0.875, 9.639], [3.482, 5.78, 4.595], [0.578, 7.324, 5.033], [5.964, 3.71, 9.452], [4.269, 1.806, 0.963], [1.44, 8.497, 7.139]], "Ti": [[9.623, 10.205, 9.323], [0.08, 5.7, 6.225]], "Zr": [[2.158, 9.281, 8.79], [6.77, 1.415, 9.368], [2.608, 7.383, 5.608], [10.472, 8.853, 5.996], [5.071, 5.025, 10.542], [2.662, 3.961, 5.197], [7.845, 6.138, 6.577]]}}, "structure_relaxed_by_dft": {"cubic_cell_side_angstrom": 10.835, "positions_angstrom": {"Hf": [[5.618, 3.542, 7.386], [7.244, 6.171, 2.896], [4.712, 8.926, 0.176], [3.609, 6.495, 2.674], [4.571, 0.359, 6.836], [1.497, 0.751, 4.283], [8.679, 2.737, 6.193], [1.512, 10.118, 1.161], [2.327, 4.567, 8.588], [0.916, 1.292, 7.395], [5.228, 7.324, 8.075], [5.819, 2.78, 4.135], [7.432, 9.838, 6.316], [4.308, 9.953, 3.832], [10.598, 1.974, 0.23], [10.125, 5.043, 9.586], [9.342, 9.24, 1.579], [2.901, 3.141, 1.657], [7.935, 3.49, 1.534], [8.944, 0.76, 3.706], [6.099, 0.663, 1.641], [1.08, 6.896, 0.758], [10.788, 3.82, 3.012], [7.968, 6.969, 10.598], [3.242, 1.509, 9.905]], "O": [[9.268, 4.71, 6.1], [4.799, 1.719, 8.55], [0.52, 10.697, 8.863], [9.325, 3.496, 10.514], [9.955, 6.415, 0.232], [7.36, 2.016, 2.972], [0.444, 10.765, 5.85], [10.029, 2.122, 7.447], [6.036, 5.559, 7.416], [6.979, 8.001, 7.232], [8.175, 7.609, 1.77], [10.436, 10.694, 0.484], [8.476, 5.954, 8.918], [5.951, 7.344, 10.194], [2.853, 0.277, 8.05], [3.934, 3.358, 3.653], [6.486, 4.279, 2.87], [10.757, 10.826, 3.12], [1.65, 5.744, 2.298], [5.161, 0.952, 3.419], [6.988, 2.082, 0.44], [1.298, 5.672, 9.969], [5.633, 9.949, 5.407], [5.053, 2.038, 5.953], [6.831, 3.832, 5.64], [9.186, 9.671, 7.571], [4.15, 8.007, 6.621], [5.906, 10.604, 10.563], [3.961, 5.875, 9.056], [0.354, 8.49, 1.916], [7.387, 2.508, 7.768], [1.122, 8.6, 10.343], [9.721, 7.065, 6.816], [1.695, 1.358, 0.583], [1.996, 5.73, 6.713], [3.342, 3.598, 10.257], [7.499, 6.727, 4.742], [0.804, 3.589, 1.098], [3.271, 8.2, 3.838], [3.115, 10.304, 10.688], [8.771, 8.889, 10.439], [1.622, 2.52, 8.927], [3.608, 3.885, 7.073], [2.568, 10.624, 2.803], [6.405, 10.764, 7.776], [8.9, 9.538, 4.811], [0.272, 4.642, 7.886], [4.047, 4.838, 1.459], [4.099, 8.732, 9.055], [0.734, 4.613, 4.751], [3.158, 10.775, 5.31], [5.515, 6.949, 2.411], [3.116, 7.755, 1.021], [7.96, 10.537, 2.195], [7.889, 0.969, 5.463], [5.182, 9.656, 2.001], [1.644, 2.559, 3.277], [7.136, 5.278, 0.631], [9.095, 4.843, 2.628], [9.627, 2.21, 1.943], [1.839, 2.172, 5.849], [9.87, 2.457, 4.444], [8.798, 0.863, 9.632], [3.47, 5.776, 4.579], [0.582, 7.314, 5.012], [5.964, 3.694, 9.448], [4.273, 1.793, 0.964], [1.434, 8.522, 7.112]], "Ti": [[9.618, 10.177, 9.305], [0.08, 5.681, 6.224]], "Zr": [[2.156, 9.264, 8.787], [6.766, 1.416, 9.356], [2.601, 7.386, 5.606], [10.458, 8.839, 5.966], [5.072, 5.016, 10.544], [2.663, 3.953, 5.188], [7.825, 6.132, 6.565]]}}, "run_times": ["melt and quench on the learned potential PET-MAD-S 1.6 (with VASP's single points, to correct its pressure), 6 runs (99 to 102 atoms): 6,811 to 9,753 s each on 4 vCPUs (AMD EPYC).", "r²SCAN+rVV10 relaxation in VASP, 6 runs (99 to 102 atoms): 404 to 7,920 s each on 16 vCPUs (AMD EPYC, Intel Xeon).", "r²SCAN response to a field in VASP, 4 runs (99 to 102 atoms): 904 to 2,538 s each on 16 vCPUs (AMD EPYC, Intel Xeon).", "r²SCAN+rVV10 force constants in VASP, 4 runs (99 to 102 atoms): 666 to 2,631 s each on 16 vCPUs (AMD EPYC).", "r²SCAN+rVV10 elastic constants in VASP, 6 runs (99 to 102 atoms): 1,065 to 1,536 s each on 16 vCPUs (AMD EPYC, Intel Xeon).", "HSE06 levels in VASP, 4 runs (99 to 102 atoms): 243 to 354 s each on 16 vCPUs (AMD EPYC, Intel Xeon).", "r²SCAN optical spectrum in VASP, 4 runs (99 to 102 atoms): 1,089 to 1,231 s each on 16 vCPUs (AMD EPYC)."]}